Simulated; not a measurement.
{"formula": "ScTiS3", "space_group": "C2/m", "property": "orbital make-up of the electronic states", "method": {"name": "r²SCAN, with Löwdin's projections of the states", "program": "our DFT code", "known_error": "In our tests on 61 crystals, our DFT code and VASP agreed within 0.05 eV on a centre and 1 point on a share nine times in ten, but another choice of orbitals often changes a share by 10 to 60% of itself, and typically moves a centre by 0.1 eV, or by 0.3 for an early metal's d and 0.7 for a metal's p."}, "notes": ["Our DFT code projects the states on free atoms' orbitals, made orthogonal by Löwdin's method, and our own script averages over energy, so counts and shares are approximate.", "A shell's centre is the mean energy of the middle 80% of its filled states, over all its element's atoms, and its marks are the means around their 10% and 90% points. Its count includes its share of the bonds, so a formally empty shell has one too.", "Energies are from the Fermi level, and states are counted down to −17 eV. A shell may have gaps between its marks, so its centre is a mean and needn't be a level. Weight in a distant band can pull a mark far out, and the centre too.", "Densities of states are of both spins, and are converged to about 5%, except beside narrow peaks and in dips. Those at the Fermi level are averaged over about 0.1 eV, so beside a steep edge they take in its tail.", "The rest of the states lies in shells that aren't named, such as most elements' outer s, or in no orbital, as between the atoms. Most metals' empty p shells aren't projected on, so their neighbours' counts and shares take in part of that weight.", "The d shell of Sc is wide enough to take in part of the neighbours' states, so its weight in the filled states and at the Fermi level can be too high.", "The remaining notes are on the crystal's structure and ground state.", "Without a U, r²SCAN can turn an insulating sulfide or selenide with moments into a metal, as r²SCAN did GaV₄S₈ in our tests, though most such metals had no gap in HSE06 either.", "r²SCAN can give a metal moments that are too large, or that the real one lacks, and can choose the wrong order."], "structure": {"cell": {"a": 6.161, "b": 10.901, "c": 6.162, "beta": 108.99}, "sites": [["Sc", "4g", 0, 0.1638, 0], ["Ti", "4h", 0, 0.3449, 0.5], ["S", "4i", 0.2615, 0, 0.2535], ["S", "8j", 0.2447, 0.1761, 0.7372]], "relaxed_in": "r²SCAN", "starting_structure": "a calculated one from the Alexandria database"}, "values": {"filled_shells": {"Sc 3d": {"electrons_per_atom": 1.7, "centre_eV": null, "lower_mark_eV": null, "upper_mark_eV": -1.5}, "Ti 3d": {"electrons_per_atom": 2.7, "centre_eV": -3.25, "lower_mark_eV": null, "upper_mark_eV": -0.3}, "S 3p": {"electrons_per_atom": 4.7, "centre_eV": -3.92, "lower_mark_eV": -5.6, "upper_mark_eV": -2.3}}, "states_at_the_fermi_level_per_eV_per_atom": 0.27, "mean_states_per_eV_per_atom_in_ranges_from_the_fermi_level": {"−1.5 to 0 eV": 0.13, "−0.3 to 0 eV": 0.23, "0 to 0.3 eV": 0.38, "0 to 1.5 eV": 0.7}, "shares_at_the_fermi_level_percent": {"Ti 3d": 71, "Sc 3d": 14, "S 3p": 11, "the rest": 4}, "states_at_the_fermi_level_per_eV_per_atom_of_its_element": {"Sc 3d": 0.19, "Ti 3d": 0.97, "S 3p": 0.052}}, "ground_state": {"method": "r²SCAN", "program": "our DFT code", "energy_above_hull_meV_per_atom": 70, "magnetic_order": "antiferromagnetic"}, "notes_on_the_results": {"notes": ["Part of Sc 3d lies far down, among the s bands, which pull its lower mark down to −10.6 eV, and can pull its centre too, which comes out at −4.20 eV, so neither is given as a value.", "Part of Ti 3d lies far down, among the s bands, which pull its lower mark down to −7.8 eV, so that isn't given as a value.", "Within 1.5 eV of the Fermi level the density of states, per eV and atom and averaged over about 0.1 eV, is highest (1.21) at +0.60 eV. It stays above half of that from +0.28 to +0.83 eV. Unaveraged, it is under 0.002, as in a gap or a very light band, from about −1.33 to −0.83 eV."]}, "run_times": {"this_property": ["Our DFT code, r²SCAN single point with density of states (20 atoms, 147 k-points, 1,014-point k-mesh for the density of states, spin-polarised): 2.7 min on 16 vCPUs (AMD EPYC)."]}}